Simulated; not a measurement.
{"series": "Ru(CO)4* → Ru(CO)3* + CO* on Ru(0001)", "what_changes": "the layer that covers the face", "about": "These values are gathered from the members' own records, and the series may have further members that aren't given here. A pair of members is compared in the methods that have both. The methods disagree on it if two put it in opposite orders, each by more than any stated margin, and it's otherwise too close to tell if one is within that margin. Signs are counted likewise. A percentage is null where the mean size is within the margin. Agreement between methods doesn't show that they're right.", "quantities": [{"quantity": "the top above the free molecule, in eV", "methods_and_checks": ["Plane-wave PAW DFT. rev-vdW-DF2 made the structures and vibrations, from starts that learned potentials proposed, and r²SCAN+rVV10, optB88-vdW and RPBE are single points on those structures. optB88-vdW is close kin to rev-vdW-DF2, so their agreement shows little. RPBE has no dispersion, so it binds large fragments too weakly, to the slab and to each other. A star marks what is adsorbed. Energies are electronic, with no zero-point energy unless they say so. PET-MAD ran with D3 dispersion. A covered cell keeps its whole layer, and no barrier to getting through that is counted. Against 15 barriers of small molecules on Ru, Rh, Ir and NiAl, derived from measurements (three are those of functionals that match molecular beams, one of them RPBE), the mean absolute error was 0.41 eV (46% of the mean size) in rev-vdW-DF2, 0.50 (55%) in r²SCAN+rVV10, 0.35 (39%) in optB88-vdW and 0.16 (18%) in RPBE. On average rev-vdW-DF2 put the 7 from the gas 0.56 eV (77%) too low, the 5 splittings on the surface 0.29 eV (31%) too low and the 3 recombinations 0.28 eV (22%) too high. In rev-vdW-DF2, 29 differences between them of over 0.2 eV (0.87 on average) were 58% off, and 86% had the right sign. So rev-vdW-DF2 missed our pass mark (0.2 eV and 25%, with differences under 50% off and 85% right in sign). RPBE met it. Trends between faces are barely tested. No measured case had a halogen, a precursor or a large ligand, or was on Mo or a silicide. That check is of clean faces. Among spectators only two values were checked, water's binding among O on Ru and CO's barrier to burning among O on Rh (with 0.44 of a layer, against the measured 0.5), and the mean absolute error was 0.18 eV (20% of the mean size) in rev-vdW-DF2, 0.33 (37%) in r²SCAN+rVV10, 0.18 (21%) in optB88-vdW and 0.27 (30%) in RPBE. These are too few for a pass."], "members": [{"member": "none", "note": "The Ru–O distance is already 2.52 Å in the minimum before this saddle, which is past what counts as a bond. ", "rev-vdW-DF2": -3.94, "r²SCAN+rVV10": -4.5, "optB88-vdW": -3.81, "RPBE": -2.25}, {"member": "CO*, 4 in the cell, or 3.9 a nm²", "note": "On the lowest proposed path DFT found no saddle, and its start relaxed straight to the products. Its own record lists doubts.", "rev-vdW-DF2": -3.75, "r²SCAN+rVV10": -4.31, "optB88-vdW": -3.67, "RPBE": -1.76}, {"member": "H*, 4 in the cell, or 3.9 a nm²", "note": "The Ru–O distance is already 2.46 Å in the minimum before this saddle, which is past what counts as a bond. Its own record lists doubts.", "rev-vdW-DF2": -3.81, "r²SCAN+rVV10": -4.34, "optB88-vdW": -3.68, "RPBE": -2.08}, {"member": "O*, 6 in the cell, or 5.9 a nm²", "note": "Its own record lists doubts. ", "rev-vdW-DF2": -2.89, "r²SCAN+rVV10": -3.35, "optB88-vdW": -2.75, "RPBE": -1.08}, {"member": "CO*, 8 in the cell, or 7.9 a nm²", "note": "On the lowest proposed path DFT couldn't converge this step's saddle, so the barrier is only an estimate, which may be too high or too low. Its own record lists doubts.", "rev-vdW-DF2": -3.25, "r²SCAN+rVV10": -3.67, "optB88-vdW": -2.95, "RPBE": -0.04}, {"member": "NH*, 8 in the cell, or 7.9 a nm²", "note": "Its own record lists doubts. ", "rev-vdW-DF2": -3.34, "r²SCAN+rVV10": -3.96, "optB88-vdW": -3.25, "RPBE": -1.1}, {"member": "O*, 8 in the cell, or 7.9 a nm²", "note": "Its own record lists doubts.", "rev-vdW-DF2": -2.56, "r²SCAN+rVV10": -3.0, "optB88-vdW": -2.48, "RPBE": -0.79}, {"member": "H*, 10 in the cell, or 9.8 a nm²", "note": "Its own record lists doubts.", "rev-vdW-DF2": -3.38, "r²SCAN+rVV10": -3.82, "optB88-vdW": -3.27, "RPBE": -1.69}], "agreement": {"margin": 0.05, "all methods but RPBE": {"on_each_member's_sign": {"agree": 8, "disagree": 0}, "on_each_pair's_order": {"agree": 26, "disagree": 0, "too_close_to_tell": 2}}, "all methods": {"on_each_member's_sign": {"agree": 7, "disagree": 0, "too_close_to_tell": 1}, "on_each_pair's_order": {"agree": 23, "disagree": 3, "too_close_to_tell": 2}}, "r²SCAN+rVV10 against rev-vdW-DF2": {"on_each_member's_sign": {"agree": 8, "disagree": 0}, "on_each_pair's_order": {"agree": 26, "disagree": 0, "too_close_to_tell": 2}, "mean_difference": -0.504, "mean_absolute_difference_as_percent_of_the_mean_size": 15.0, "mean_absolute_difference_in_changes_between_members_as_percent_of_their_mean_size": 15.4}, "optB88-vdW against rev-vdW-DF2": {"on_each_member's_sign": {"agree": 8, "disagree": 0}, "on_each_pair's_order": {"agree": 26, "disagree": 0, "too_close_to_tell": 2}, "mean_difference": 0.132, "mean_absolute_difference_as_percent_of_the_mean_size": 3.9, "mean_absolute_difference_in_changes_between_members_as_percent_of_their_mean_size": 12.5}, "RPBE against rev-vdW-DF2": {"on_each_member's_sign": {"agree": 7, "disagree": 0, "too_close_to_tell": 1}, "on_each_pair's_order": {"agree": 24, "disagree": 2, "too_close_to_tell": 2}, "mean_difference": 2.02, "mean_absolute_difference_as_percent_of_the_mean_size": 59.9, "mean_absolute_difference_in_changes_between_members_as_percent_of_their_mean_size": 89.9}}}]}